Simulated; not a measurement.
{"formula": "WMo9", "space_group": "P4/mmm", "property": "optical response and colour of a metal", "method": {"name": "r²SCAN", "program": "dft", "known_error": "In our tests on 21 metals, its reflectance near 633 nm missed the measured one by 4 percentage points in the median, but by 19 to 28 in copper, TiN and AuAl₂, and in an earlier test by 38 in VN."}, "notes": ["The spectrum is that of independent particles, without local fields or spin–orbit coupling. The free electrons' damping isn't calculated, but taken as 0.1 eV. The transitions between bands are smeared by 0.1 eV, and their lifetimes, which would smooth peaks and dips, are left out.", "A reflectance is a flat surface's at normal incidence, and the colour is that of its mirror reflection in daylight. They and ε are means over polarisations. The film is free-standing and has that mean ε, and the sunlight is AM1.5G. The sphere is far smaller than the wavelength, and a value for a range is a mean over photon energy.", "The lowest plasmon is taken as the first energy at which ε₁ rises through zero with an ε₂ under 2, or under 5 if that zero is sharp. The strongest peak of energy loss can lie far higher. Over 8 eV ε₁ often grazes zero, so the plasmon can be many eV wide, and another zero could have counted. Its energy hasn't been tested against measurement."], "values": {"unscreened_plasma_energy_of_free_electrons_eV": 7.94, "least_unscreened_plasma_energy_over_polarisations_eV": 7.68, "polarisation_of_plasmon_and_onset": "none, as they are those of the mean ε", "lowest_plasmon_eV": 11.02, "interband_onset_eV": null, "reflectance_percent": {"450 nm": 60, "550 nm": 59, "633 nm": 59, "650 nm": 59}, "permittivity_at_633_nm": {"ε1": 3.7, "ε2": 31}, "interband_ε2": {"0.5 eV": 19, "0.75 eV": 20, "1 eV": 21, "1.25 eV": 18, "1.5 eV": 21, "2 eV": 30, "3 eV": 25, "5 eV": 22}, "colour_CIELAB": {"L*": 81, "a*": 0, "b*": -1, "C*": 1}, "sunlight_absorbed_by_an_opaque_piece_percent": 34, "daylight_through_a_10_nm_film_percent": 14, "width_of_hyperbolic_range_eV": 0.0, "absorption_of_a_small_sphere_in_water_um2_per_um3": {"400 to 700 nm": 8.9, "700 to 1350 nm": 4.7}, "mean_interband_ε2_from_800_to_2500_nm": 20}, "structure": {"cell": {"a": 3.153, "c": 15.756}, "sites": [["W", "1a", 0, 0, 0], ["Mo", "1d", 0.5, 0.5, 0.5], ["Mo", "2g", 0, 0, 0.2004], ["Mo", "2g", 0, 0, 0.4], ["Mo", "2h", 0.5, 0.5, 0.1003], ["Mo", "2h", 0.5, 0.5, 0.3001]], "relaxed_in": "r²SCAN", "starting_structure": "a guess, made by putting other elements into another crystal's structure, and relaxing or resizing it with learned potentials"}, "ground_state": {"method": "r²SCAN", "program": "dft", "energy_above_hull_meV_per_atom": 1, "magnetic_order": "none"}, "notes_on_the_results": {"notes": ["The free electrons' plasma energy is 7.94 eV (8.1 across c and 7.7 along c). The mean ε₁ first rises through zero at 1.50 eV, but with an ε₂ of 23 that is too damped to count as a plasmon. The lowest zero that is sharp, or has little loss, is the plasmon at 11.02 eV.", "Up to 8 eV, the mean ε₂ of the transitions between bands has local peaks of 32 at 2.5 eV and 30 at 4.6 eV. It is already over 1 at 0.3 eV, the lowest energy that is looked at, so no onset is given. A clear window, in which it stays under 1 just above the plasmon, is looked for only where the plasmon lies under 5 eV.", "Between 0.5 and 5 eV, a small sphere of it in water absorbs with its most prominent peak at 1.44 eV, where its cross-section for each volume is 7.0 μm² per μm³ and ε is −3.4 + 22i for the polarisation that absorbs most. By 5 eV that cross-section has risen further, to 19. The sphere's plasmon needs ε₁ near −3.5 and a small ε₂."]}, "run_times": {"this_property": ["r²SCAN single point with independent-particle optics (10 atoms, 392 k-points, 172 bands, k·p interpolation between the k-points): 3.1 min on 4 vCPUs (AMD EPYC)."]}}